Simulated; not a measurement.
{"capacitor": "A film of wurtzite Al₀.₇₅Y₀.₂₅N (0001), 8 cation planes thick, at the polar bulk's lattice, between Ta-ended TaC(111) electrodes", "model": "It's a periodic stack at 0 K, which starts as one domain with abrupt, coherent interfaces, though the search may move their outermost anions. One slab of the electrode joins the film's top to the next image's bottom, which shorts the capacitor. The cell's area is 37.3 Å², each plane has 4 of the film's cations, and the electrodes are strained onto it. The alloy is one ordered arrangement, with the same composition in every layer, and its rarer cations in zigzag chains of neighbours across the film, so its gap can differ from a random alloy's. Unless a change is named, the film starts stoichiometric, in whole bilayers. Polarisation is counted from the flat, layered form's, so it points to the metal-polar face.", "method": "Plane-wave PAW DFT in VASP 6.6.1 at 520 eV, with 4 irreducible k-points, Gaussian smearing of 0.15 eV and no spin. For each face the learned potential PET-MAD proposed structures, from a basin-hopping search of the registry and the outermost atoms' places, at one orientation of the electrode. Where it found several low ones, they were ranked by three DFT steps each, in a film of 6 cation planes whose middle was held as in the bulk. The whole stack's atoms and its third cell vector were then relaxed in r²SCAN+rVV10, with PET-MAD proposing the steps. Every other method is a single point on that structure. A barrier is the distance from the Fermi level to the film's band edge, extrapolated to its outermost cations along the straight line of the electrostatic potential at its middle's atoms, whose slope is the field. In a polar (001) fluorite that line is fitted with a tail from each face, which falls to 31% a plane, so its field is the one that the middle would have without the faces' distortions. r²SCAN+rVV10's edges are those of a crystal that repeats the film's middle, on a Γ-centred mesh and without spin–orbit coupling. Each other method's edges are those, moved by its difference from r²SCAN+rVV10 in the bulk. r²SCAN+rVV10, PBEsol, LDA and RPBE, whose gaps are too small, are each self-consistent in the whole stack, as is TASK, whose gap is wider. The values with HSE06's edges keep r²SCAN+rVV10's potential and Fermi level in the stack. The polarisation is the Berry phase of the crystal that repeats the middle, and the displacement field adds the electrons' response to the film's field, by PBEsol's optical permittivity. A layer's offset is null where it lacks a fifth or more of the bulk's anions. A contact is a pair within 1.2 times the sum of its covalent radii, and isn't a bond where anions lie between two metals.", "known_errors": "These ideal interfaces miss our marks against measured ones, which are rough, oxidised and full of defects. Our 52 barriers with HSE06's edges are a mean of 0.6 eV (28%) off, counting three that we couldn't calculate as wholly wrong, and their changes between electrodes 0.47 eV (94%), with 71% of signs right. In GaN the Fermi level always came out too near the valence band, by up to 1.2 eV. In our own tests, HSE06 in the whole stack differed from its edges alone by a mean of 0.15 eV, and by up to 0.7 (25%). An electrode twice as thick moved two stacks' barriers by up to 0.07 eV (3%), and Quantum ESPRESSO matched VASP's PBEsol barriers to a mean of 0.01 eV (under 1%). The barriers' changes on switching also miss our mark. Eight are a mean of 0.7 eV (130%) from measured ones, which is worse than guessing no change. SrRuO₃'s screening length on BaTiO₃ is 2.1 and 3.4 times two measured ones. An electrode twice as thick moved two stacks' changes by 0.05 eV (14 and 10%). Faces of nearly the same energy can have very different barriers, and the search can miss a lower one. Between HfO₂, Hf₀.₅Zr₀.₅O₂ and ZrO₂ on one electrode, beyond the usual shift between those films, 30% of the barriers differed by over 0.25 eV (14% of their mean), and the worst by 2.5 eV, which can reverse the change on switching. So such a difference may come from the face that was found, and not from the film or electrode.", "numerical_checks": "The relaxation took 9 DFT points, and left a largest force of 0.029 eV/Å. A single point with spin ended with moments of up to 0.17 µB, on Ta, and an energy 0.011 eV a cell lower. A finer k-mesh moves PBEsol's barriers by up to 0.010 eV (0.4% of its gap), and the voltage across the film from 0.239 to 0.251 V (by 5%). Spin moves r²SCAN+rVV10's barriers by up to 0.046 eV (1.4% of its gap), and the voltage across the film from 0.281 to 0.332 V (by 18%).", "doubts": ["The electrode is strained by up to 6.2%."], "the_film's_bulk": {"lattice": "stress-free", "atoms_in_its_cell": 16, "that_cell's_r²SCAN+rVV10_edges_A": [6.498, 6.688, 5.12], "angles_deg": [90.0, 90.0, 121.0], "gaps_eV": {"r²SCAN+rVV10": 3.31, "PBEsol": 2.75, "LDA": 2.81, "RPBE": 2.88, "TASK": 4.33, "HSE06": 4.06}, "the_polar_phase's_r²SCAN+rVV10_polarisation_across_the_film_uC_per_cm2": 114.9, "its_PBEsol_optical_permittivity": 5.39}, "the_electrodes": {"crystal": "rock-salt TaC", "face": "Ta-ended TaC(111)", "r²SCAN+rVV10_bulk_a_b_c_A": [4.454, 4.454, 4.454], "principal_strains_to_fit_the_film_percent": [6.2, 2.1], "atomic_planes": 7, "atoms_in_its_first_plane": {"Ta": 4}}, "on_switching": {"about": "The downward state is the upward one inverted. Each polarity has its own lowest interfaces, so these include any change in their bonding or registry, which a real electrode may not follow. The effective screening length is ε₀ times the barrier's change over the displacement field's, and is negative where that bonding outweighs the imperfect screening.", "either_electrode": {"electron_barrier_with_the_polarisation_pointing_away_less_towards_it_eV": {"r²SCAN+rVV10": -0.28, "PBEsol": -0.24, "LDA": -0.25, "RPBE": -0.27, "TASK": -0.3, "the_methods_agree_in_sign": "yes", "PBEsol_on_a_finer_k-mesh": -0.25, "r²SCAN+rVV10_with_spin": -0.33}, "r²SCAN+rVV10_effective_screening_length_A": -0.011}}, "polarised_upwards": {"outcome": "It stays polar, with 100% of the bulk's polarisation across its middle.", "between_the_outermost_cation_planes_A": 17.99, "barriers_at_the_bottom_and_top_eV": {"HSE06's edges on r²SCAN+rVV10's line-up": {"for_electrons": [0.99, 1.27], "for_holes": [3.05, 2.77]}, "r²SCAN+rVV10": {"for_electrons": [0.9, 1.18], "for_holes": [2.4, 2.11]}, "PBEsol": {"for_electrons": [0.64, 0.88], "for_holes": [2.09, 1.85]}, "LDA": {"for_electrons": [0.7, 0.95], "for_holes": [2.09, 1.84]}, "RPBE": {"for_electrons": [0.7, 0.97], "for_holes": [2.16, 1.89]}, "TASK": {"for_electrons": [1.53, 1.83], "for_holes": [2.78, 2.48]}, "PBEsol_on_a_finer_k-mesh": {"for_electrons": [0.63, 0.88], "for_holes": [2.1, 1.85]}, "r²SCAN+rVV10_with_spin": {"for_electrons": [0.89, 1.23], "for_holes": [2.4, 2.07]}}, "upward_field_in_the_film_MV_per_cm": {"r²SCAN+rVV10": 1.6, "PBEsol": 1.3, "LDA": 1.4, "RPBE": 1.5, "TASK": 1.7}, "r²SCAN+rVV10_in_the_middle": {"upward_polarisation_of_its_structure_at_no_field_uC_per_cm2": 115.3, "upward_displacement_field_uC_per_cm2": 116.1, "strain_across_the_film_percent": -0.1}, "r²SCAN+rVV10_cation_planes_from_the_bottom": {"height_A": [0.0, 2.59, 5.15, 7.71, 10.26, 12.83, 15.42, 17.99], "cations'_offset_above_their_layer's_anions_A": [0.56, 0.58, 0.57, 0.57, 0.57, 0.58, 0.59, 0.58], "that_offset_in_the_bulk_A": [0.57, 0.57, 0.57, 0.57, 0.57, 0.57, 0.57, 0.57], "states_at_the_Fermi_level_per_eV_and_cation": [0.072, 0.0053, 0.00087, 0.0001, 0.00017, 0.0013, 0.013, 0.076], "cations'_mean_Bader_charge_e": [2.26, 2.28, 2.28, 2.28, 2.28, 2.28, 2.28, 1.7]}, "r²SCAN+rVV10_interfaces": {"bottom": {"outermost_cations_to_the_electrode's_first_plane_A": 2.64, "that_plane's_buckling_A": 0.05, "outermost_non-metals'_heights_beyond_those_cations_A": {"N": [0.47, 0.54, 0.61, 0.64]}, "contacts_from_the_film_to_the_electrode": [{"pair": "N–Ta", "per_nm2": 10.7, "shortest_and_mean_A": [2.05, 2.09]}, {"pair": "Al–Ta", "per_nm2": 24.2, "shortest_and_mean_A": [3.16, 3.25]}, {"pair": "Y–Ta", "per_nm2": 8.1, "shortest_and_mean_A": [3.24, 3.27]}], "Bader_charge_of_the_electrode's_nearer_half_e_per_nm2": 4.01, "outermost_non-metals'_mean_Bader_charges_e": {"N": -2.13}, "search": "Of 192 structures relaxed on PET-MAD, no other was distinct and low enough to try in DFT."}, "top": {"outermost_cations_to_the_electrode's_first_plane_A": 2.42, "that_plane's_buckling_A": 0.16, "outermost_non-metals'_heights_beyond_those_cations_A": {"N": [-0.82, -0.8, -0.67, -0.01]}, "contacts_from_the_film_to_the_electrode": [{"pair": "N–Ta", "per_nm2": 2.7, "shortest_and_mean_A": [2.34, 2.34]}, {"pair": "Al–Ta", "per_nm2": 24.2, "shortest_and_mean_A": [2.92, 3.02]}, {"pair": "Y–Ta", "per_nm2": 8.1, "shortest_and_mean_A": [3.25, 3.26]}], "Bader_charge_of_the_electrode's_nearer_half_e_per_nm2": 0.7, "outermost_non-metals'_mean_Bader_charges_e": {"N": -2.28}, "search": "PET-MAD relaxed 192 structures, and DFT tried 4. In J/m² over the chosen one they had 0.00, 0.14, 0.12, 0.11 in r²SCAN+rVV10, roughly, and 0.00, 0.01, 0.02, 0.12 on PET-MAD."}}, "r²SCAN+rVV10_structure": {"formula": "Y8N32Al24Ta16C12", "cell_A": [[6.498, 0.0, 0.0], [-3.441, 5.734, 0.0], [1.76, -0.899, 30.379]], "only_these_atoms_are_printed": "those from 0.7 Å inside the outermost cations' planes to 3.7 Å outside", "atoms_x_y_z_A": "C -1.70 2.87 -3.70; C 1.54 2.86 -3.68; Ta 3.15 3.91 -2.67; Ta 4.86 0.89 -2.65; Ta -0.10 3.91 -2.64; Ta 1.59 0.87 -2.61; N 3.17 3.57 -0.64; N 4.68 1.11 -0.61; N -0.11 3.80 -0.54; N 1.70 1.03 -0.47; Al 3.25 0.01 -0.07; Al 1.54 2.85 -0.01; Al 4.77 2.85 0.02; Y 2.94 5.65 0.06; N -1.60 2.93 17.32; Y 1.89 1.11 17.81; Al 0.06 3.93 17.91; N 0.02 0.00 17.97; Al 4.92 1.05 18.12; Al 3.26 3.84 18.12; Ta 0.07 0.04 20.31; Ta -1.60 2.94 20.39; Ta 3.38 0.02 20.47; Ta 1.60 2.97 20.47; C 1.69 1.02 21.53; C 3.24 3.89 21.56; C 4.95 1.03 21.57; C -0.04 3.87 21.58"}}, "run_times": ["r²SCAN+rVV10 relaxation of the film's bulk crystal in VASP (16 atoms): 2,706 s on 32 vCPUs (AMD EPYC).", "r²SCAN+rVV10, PBEsol, LDA, RPBE, TASK band edges of the film's bulk crystal in VASP (16 atoms): 97 s on 32 vCPUs (AMD EPYC).", "HSE06 band edges of the film's bulk crystal in VASP (16 atoms): 1,604 s on 32 vCPUs (AMD EPYC).", "r²SCAN+rVV10 Berry phases and PBEsol optical permittivity of the film's bulk crystal in VASP (16 atoms): 732 s on 32 vCPUs (AMD EPYC).", "r²SCAN+rVV10 relaxation of an electrode's bulk crystal in VASP (8 atoms): 668 s on 16 vCPUs (AMD EPYC).", "search for an interface's structure with the learned potential PET-MAD, 2 runs (60 atoms): 225 to 255 s each on 32 vCPUs (Intel Xeon).", "first relaxation of a capacitor with the learned potential PET-MAD, 5 runs (76 to 92 atoms): 19 to 45 s each on 8 vCPUs (AMD EPYC).", "r²SCAN+rVV10 relaxation of a capacitor in VASP, with steps from PET-MAD, 5 runs (76 to 92 atoms): 813 to 2,172 s each on 32 vCPUs (AMD EPYC, Intel Xeon).", "r²SCAN+rVV10 single point of a capacitor in VASP, with Bader charges by critic2 (92 atoms): 378 s on 32 vCPUs (AMD EPYC).", "PBEsol, LDA, RPBE single points of a capacitor in VASP (92 atoms): 428 s on 32 vCPUs (AMD EPYC).", "PBEsol single point of a capacitor in VASP (92 atoms): 292 s on 32 vCPUs (AMD EPYC).", "r²SCAN+rVV10 single point of a capacitor with spin in VASP (92 atoms): 1,100 s on 32 vCPUs (Intel Xeon).", "TASK single point of a capacitor in VASP (92 atoms): 337 s on 32 vCPUs (AMD EPYC).", "r²SCAN+rVV10 band edges and Berry phase of a crystal that repeats the film's middle in VASP (16 atoms): 103 s on 32 vCPUs (AMD EPYC)."]}